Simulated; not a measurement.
{"formula": "MgFe6Ga6", "space_group": "Immm", "property": "Bader charges", "method": {"name": "r²SCAN, with Bader's analysis of the density", "program": "our DFT code", "known_error": "In our tests on over 100 crystals, our DFT code's and VASP's mean charges of an element differed by 0.01 e in the median, and by about 0.3 e at most, in perchlorates, where our DFT code's match a calculation with all the electrons."}, "notes": ["Sites are numbered by element in the order of the structure's list, and are given only where an element's atoms differ by 0.05 e or more.", "A Bader charge is not an oxidation state: in a salt it's usually smaller, and in an alloy it also counts how the atoms share the space.", "Our own script averages the atoms' charges, and gives any maximum of the density on a bond between two like atoms of a non-metal or metalloid to those atoms.", "Electrons between the atoms, as in an electride, count as an atom's unless the density has a maximum there.", "The remaining notes are on the crystal's structure and ground state.", "r²SCAN can give a metal moments that are too large, or that the real one lacks, and can choose the wrong order."], "values": {"mean_charges_e": {"Mg": 1.63, "Fe": -0.08, "Ga": -0.19}, "charges_of_unlike_sites_e": {"Ga1": -0.2, "Ga2": -0.09, "Ga3": -0.28}, "mean_basin_volumes_Å3": {"Mg": 5.9, "Fe": 12.8, "Ga": 16.5}}, "structure": {"cell": {"a": 4.992, "b": 8.463, "c": 8.614}, "sites": [["Mg", "2a", 0, 0, 0], ["Fe", "4h", 0, 0.254, 0.5], ["Fe", "8k", 0.25, 0.25, 0.25], ["Ga", "4g", 0, 0.3148, 0], ["Ga", "4i", 0, 0, 0.3401], ["Ga", "4j", 0.5, 0, 0.1763]], "relaxed_in": "r²SCAN", "starting_structure": "a calculated one, made by putting other elements into a structure from the Materials Project or the Crystallography Open Database and relaxing it with the learned potential PET-OMat"}, "ground_state": {"method": "r²SCAN", "program": "our DFT code", "energy_above_hull_meV_per_atom": 0, "magnetic_order": "antiferromagnetic"}, "run_times": {"this_property": ["Our DFT code, r²SCAN single point with Bader charges (26 atoms, 250 k-points, spin-polarised): 80 s on 16 vCPUs (AMD EPYC)."]}}